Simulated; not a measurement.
{"formula": "CaPdF6", "space_group": "R-3", "property": "elastic stiffness", "method": {"name": "r²SCAN, from the stresses under strains of about 1% with the atoms relaxed, at 0 K", "program": "dft", "known_error": "In our tests of r²SCAN on semiconductors and insulators without moments, the bulk modulus was typically 6% from the measured one (167 crystals), and the shear modulus 4%, mostly too high (57)."}, "notes": ["The constants are the independent ones, in Voigt's notation, with x along a and y in the plane of a and b.", "The first three moduli are a polycrystal's, as Hill's means of Reuss's and Voigt's bounds, and they give the sound speeds and the Debye temperature. The hydrostatic bulk modulus is a single crystal's, in the limit of zero pressure. The minimum conductivity is Cahill's estimate of what vibrations alone would carry in the same solid fully disordered, at high temperature, and isn't the crystal's.", "An elastically stable crystal can still have unstable vibrations.", "The remaining notes are on the crystal's structure and ground state.", "In our tests on compounds of Rh, Ir, Pd, Pt or Au with oxygen or a halogen, the gap in r²SCAN was typically 30 to 50% narrower than HSE06's, which may itself be too wide."], "caution": "Some of these results are doubtful; see the notes after them.", "values": {"bulk_modulus_GPa": 21.1, "shear_modulus_GPa": 15.7, "young_modulus_GPa": 37.7, "poisson_ratio": 0.2, "elastically_stable": true, "elastic_constants_GPa": {"C11": 35.9, "C12": 1.8, "C13": 20.3, "C33": 54.5, "C44": 31.6, "C14": -14.1, "C15": -10.1}, "density_g_per_cm3": 3.8, "hydrostatic_bulk_modulus_GPa": 18.8, "bulk_modulus_bounds_GPa": [18.8, 23.5], "shear_modulus_bounds_GPa": [9.6, 21.7], "universal_anisotropy_index": 6.5, "bulk_over_shear_modulus": 1.35, "young_moduli_along_x_y_z_GPa": [18.1, 18.1, 32.6], "linear_compressibilities_along_x_y_z_per_TPa": [27.8, 27.8, -2.36], "longitudinal_sound_speed_km_per_s": 3.32, "transverse_sound_speed_km_per_s": 2.03, "mean_sound_speed_km_per_s": 2.24, "debye_temperature_K": 275, "minimum_lattice_thermal_conductivity_W_per_m_K": 0.7}, "measured": ["Measured: density 3.81 g/cm³ (LiSbF6 type, X-ray).", "Measured: density 3.8 g/cm³ (LiSbF6 type, direct density measurement)."], "structure": {"cell": {"a": 5.187, "c": 14.651}, "sites": [["Ca", "3a", 0, 0, 0], ["Pd", "3b", 0, 0, 0.5], ["F", "18f", 0.0375, 0.3656, 0.2433]], "relaxed_in": "r²SCAN", "starting_structure": "a measured one from the Crystallography Open Database"}, "ground_state": {"method": "r²SCAN", "program": "dft", "energy_above_hull_meV_per_atom": 0, "magnetic_order": "none"}, "notes_on_the_results": {"notes": ["The crystal is so anisotropic that its polycrystal's shear modulus, and what follows from that, is only a rough guide."]}, "run_times": {"this_property": ["r²SCAN relaxation in a fixed cell for the elastic constants, 4 runs (8 atoms, 196 k-points): from 10 s (4 steps) to 14 s (5 steps) on 16 vCPUs (AMD EPYC), summing to 46 s.", "r²SCAN relaxation in a fixed cell for the elastic constants (8 atoms, 196 k-points, 2 steps): 7 s on 4 vCPUs (AMD EPYC).", "Together these used 13 vCPU-minutes."]}}